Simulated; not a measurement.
{"formula": "Ag2VI3O11", "space_group": "Pbca", "property": "cell", "units": {"volume": "Å³ per atom", "a": "Å", "b": "Å", "c": "Å"}, "notes": ["A calculated cell leaves out zero-point and thermal expansion, unless its method names them.", "The starting structure is a measured one from the Crystallography Open Database, with 136 atoms in the primitive cell.", "The ground states with a U are in PBE+U (U = 2.4 eV on V).", "A method without structure_from relaxed the crystal itself. Its time sums all of its runs on this crystal, with any search of magnetic orders. A method with structure_from starts from that ground state, whose runs its time leaves out, and so does one with relaxed_again_from, which then relaxes the crystal by its own method. Runs on elements and free atoms, which many crystals share, are mostly left out too. Machines differ, so like runs' times can differ severalfold. K-points are counted before symmetry."], "calculated": {"the local density approximation": [{"method": "LDA", "program": "our DFT code", "values": {"volume": 12.95, "a": 6.935, "b": 33.26, "c": 7.634}, "vCPU_hours": 10.0, "longest_run": "Our DFT code, LDA relaxation (136 atoms, 18 k-points, 16 steps): 5.0 min on 16 vCPUs (AMD EPYC)"}], "GGAs": [{"method": "BLYP", "program": "our DFT code", "values": {"volume": 16.87, "a": 7.351, "b": 36.838, "c": 8.475}, "vCPU_hours": 6.7, "longest_run": "Our DFT code, BLYP relaxation (136 atoms, 18 k-points, 16 steps): 8.4 min on 16 vCPUs (AMD EPYC)"}, {"method": "PBE", "program": "our DFT code", "values": {"volume": 15.36, "a": 7.198, "b": 35.707, "c": 8.13}, "vCPU_hours": 7.4, "longest_run": "Our DFT code, PBE relaxation (136 atoms, 18 k-points, 14 steps): 6.8 min on 16 vCPUs (AMD EPYC)"}, {"method": "PBEsol", "program": "our DFT code", "values": {"volume": 13.8, "a": 7.009, "b": 34.271, "c": 7.813}, "vCPU_hours": 8.8, "longest_run": "Our DFT code, PBEsol relaxation (136 atoms, 18 k-points, 15 steps): 6.6 min on 16 vCPUs (AMD EPYC)"}, {"method": "revPBE", "program": "our DFT code", "caution": "Some of these results are doubtful; see the notes after them.", "values": {"volume": 17.74, "a": 7.363, "b": 37.412, "c": 8.759}, "vCPU_hours": 8.7, "longest_run": "Our DFT code, revPBE relaxation (136 atoms, 18 k-points, 18 steps): 11 min on 16 vCPUs (AMD EPYC)", "notes_on_the_results": {"notes": ["Its layers, chains or molecules are all but unbound in this functional, so its volume probably depends on where the relaxation stopped."]}}, {"method": "RPBE", "program": "our DFT code", "caution": "Some of these results are doubtful; see the notes after them.", "values": {"volume": 21.68, "a": 7.423, "b": 41.635, "c": 9.541}, "vCPU_hours": 13, "longest_run": "Our DFT code, RPBE relaxation, unconverged (136 atoms, 18 k-points, 30 steps): 20 min on 16 vCPUs (AMD EPYC)", "notes_on_the_results": {"notes": ["Its relaxation moved far from the starting structure, so its bonding may differ from the real crystal's.", "Its layers, chains or molecules are all but unbound in this functional, so its volume probably depends on where the relaxation stopped."]}}], "GGAs with dispersion forces": [{"method": "PBE+D3", "program": "our DFT code", "values": {"volume": 14.3, "a": 7.105, "b": 34.99, "c": 7.825}, "vCPU_hours": 8.8, "longest_run": "Our DFT code, PBE+D3 single point (136 atoms, 12 k-points, spin-polarised): 6.5 min on 16 vCPUs (Intel Xeon)"}, {"method": "revPBE+D3", "program": "our DFT code", "values": {"volume": 14.36, "a": 7.134, "b": 35.163, "c": 7.785}, "vCPU_hours": 7.6, "longest_run": "Our DFT code, revPBE+D3 relaxation (136 atoms, 9 k-points, 9 steps): 7.9 min on 16 vCPUs (Intel Xeon)"}], "meta-GGAs": [{"method": "r²SCAN", "program": "our DFT code", "values": {"volume": 14.36, "a": 7.107, "b": 35.039, "c": 7.841}, "vCPU_hours": 11, "longest_run": "Our DFT code, r²SCAN single point (136 atoms, 12 k-points, spin-polarised): 9.2 min on 16 vCPUs (Intel Xeon)"}, {"method": "r²SCAN+D3", "program": "our DFT code", "values": {"volume": 14.0, "a": 7.067, "b": 34.758, "c": 7.753}, "vCPU_hours": 9.5, "longest_run": "Our DFT code, r²SCAN+D3 relaxation (136 atoms, 18 k-points, 14 steps): 7.5 min on 16 vCPUs (Intel Xeon)"}, {"method": "r²SCAN+D4", "program": "our DFT code", "values": {"volume": 14.02, "a": 7.067, "b": 34.787, "c": 7.757}, "vCPU_hours": 14, "longest_run": "Our DFT code, r²SCAN+D4 relaxation (136 atoms, 18 k-points, 14 steps): 14 min on 16 vCPUs (AMD EPYC)"}, {"method": "r²SCAN+rVV10", "program": "our DFT code", "values": {"volume": 13.85, "a": 7.051, "b": 34.616, "c": 7.718}, "vCPU_hours": 11, "longest_run": "Our DFT code, r²SCAN+rVV10 single point (136 atoms, 64 k-points): 7.0 min on 16 vCPUs (Intel Xeon)"}], "functionals with a Hubbard U": [{"method": "PBE+U", "program": "our DFT code", "values": {"volume": 15.36, "a": 7.188, "b": 35.715, "c": 8.135}, "vCPU_hours": 6.4, "longest_run": "Our DFT code, PBE+U relaxation (136 atoms, 18 k-points, 13 steps): 5.3 min on 16 vCPUs (AMD EPYC)"}], "hybrid functionals": [{"method": "B3LYP", "program": "our DFT code", "values": {"volume": 16.01, "a": 7.267, "b": 36.317, "c": 8.252}, "vCPU_hours": 28, "longest_run": "Our DFT code, B3LYP relaxation (136 atoms, 4 k-points, 14 steps): 24 min on 32 vCPUs (Intel Xeon)"}, {"method": "HSE06", "program": "our DFT code", "values": {"volume": 15.01, "a": 7.131, "b": 35.478, "c": 8.066}, "vCPU_hours": 31, "longest_run": "Our DFT code, HSE06 relaxation (136 atoms, 4 k-points, 11 steps): 20 min on 32 vCPUs (Intel Xeon)"}, {"method": "HSE06+D3", "program": "our DFT code", "values": {"volume": 13.96, "a": 7.022, "b": 34.744, "c": 7.783}, "vCPU_hours": 389, "longest_run": "Our DFT code, HSE06+D3 single point, unfinished (136 atoms, 4 k-points): 10 h on 32 vCPUs (Intel Xeon)"}, {"method": "PBE0", "program": "our DFT code", "values": {"volume": 14.95, "a": 7.129, "b": 35.431, "c": 8.047}, "vCPU_hours": 38, "longest_run": "Our DFT code, PBE0 relaxation (136 atoms, 4 k-points, 12 steps): 42 min on 32 vCPUs (Intel Xeon)"}, {"method": "r²SCAN0", "program": "our DFT code", "values": {"volume": 14.31, "a": 7.074, "b": 34.971, "c": 7.866}, "vCPU_hours": 34, "longest_run": "Our DFT code, r²SCAN0 relaxation (136 atoms, 4 k-points, 11 steps): 27 min on 32 vCPUs (Intel Xeon)"}, {"method": "r²SCANh", "program": "our DFT code", "values": {"volume": 14.35, "a": 7.094, "b": 35.043, "c": 7.85}, "vCPU_hours": 26, "longest_run": "Our DFT code, r²SCANh relaxation (136 atoms, 4 k-points, 11 steps): 18 min on 32 vCPUs (Intel Xeon)"}]}, "without_a_value": [{"methods": ["HSEsol in our DFT code", "AM05 in VASP", "BEEF-vdW in VASP", "vdW-DF2 in VASP", "rev-vdW-DF2 in VASP", "optB86b-vdW in VASP", "optB88-vdW in VASP", "vdW-DF-cx in VASP", "vdW-DF3-opt2 in VASP", "rVV10 in VASP", "LAK in VASP", "PBEsol in VASP", "r²SCAN in VASP", "PBE in VASP", "SCAN in VASP", "revTPSS in VASP", "MS2 in VASP"], "why": "It gave no result. It was stopped before it finished."}, {"methods": ["r²SCAN in ABINIT"]}, {"methods": ["r²SCAN-L in VASP"], "why": "Our set-up doesn't run it."}, {"methods": ["OFR2 in VASP"], "why": "Our set-up doesn't run it."}]}